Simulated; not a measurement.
{"formula": "MgFe2O4", "space_group": "Imma", "property": "the optical frequencies, with the atoms that move in each", "method": {"name": "lattice dynamics at Γ, starting from the crystal as relaxed in r²SCAN", "program": "our DFT code", "run_in": "r²SCAN", "as_run": ["Our DFT code calculated the vibrations at Γ from displacements in r²SCAN, for the relaxed crystal, in its magnetic order."], "in_general": "The harmonic frequencies at the zone centre of the primitive cell are calculated in the ground state's own method and magnetic order, for a metal or an insulator. They leave out the longitudinal shift, anharmonicity and the rest of the zone, so they can't show that a crystal is stable. Against 15 or more crystals' measurements, r²SCAN's and HSE06's highest frequency was typically 2 or 3% off, more if soft. Our DFT code gives the force constants, or VASP the forces on displaced atoms, from which our own scripts take them. The scripts impose the crystal's symmetry and the acoustic sum rule, and find the modes.", "caveats": ["The real crystal is a cubic spinel that is mostly inverse, with Mg and Fe mixed on the octahedral sites. This is an ordered model of the wholly inverse one, in Imma, whose a and b axes lie at 45° to the cube's."]}, "notes": ["Our DFT code calculated the vibrations at Γ from displacements in r²SCAN, for the relaxed crystal, in its magnetic order."], "structure": {"cell": {"a": 5.892, "b": 5.925, "c": 8.328}, "sites": [["Mg", "4a", 0, 0, 0], ["Fe", "4c", 0.25, 0.25, 0.25], ["Fe", "4e", 0, 0.25, 0.6203], ["O", "8h", 0, 0.0125, 0.2493], ["O", "8i", 0.2415, 0.25, 0.0126]], "relaxed_in": "r²SCAN", "starting_structure": "a guess, made by putting its elements into the structure of NiFe2O4 from the Materials Project"}, "values": {"lowest_optical_vibration_at_Γ_in_cm⁻¹": 130, "highest_vibration_at_Γ_without_the_longitudinal_shift_in_cm⁻¹": 679}, "notes_on_the_results": {"notes": ["Optical vibrations at Γ in cm⁻¹, each with the element that has the largest share of its kinetic energy: 130 (88% Fe), 143 (75% Fe), 185 (92% Fe), 185 (55% Mg), 209 (77% Fe), 214 (78% Fe), 215 (79% Fe), 221 (70% Fe), 235 (46% Fe), 273 (55% Mg), 274 (62% Fe), 296 (80% O), 306 (100% O), 319 (100% O), 320 (100% O), 338 (100% O), 342 (99% O), 374 (54% O), 377 (50% O), 389 (68% O), 401 (72% O), 403 (55% Mg), 404 (48% O), 422 (47% Fe), 433 (57% Mg), 470 (87% O), 471 (85% O), 478 (86% O), 484 (70% Mg), 488 (95% O), 499 (84% O), 524 (85% O), 531 (85% O), 549 (93% O), 551 (85% O), 565 (93% O), 596 (93% O), 669 (98% O), 679 (100% O). In a polar crystal these are the transverse frequencies.", "Each element's frequency in cm⁻¹, if one of its atoms moved in every primitive cell, all in step, with the other atoms held, as a root mean square over sites and directions: Mg 360, Fe 278 and O 448. The root mean square of all the frequencies at Γ, with the three acoustic ones as zero, is 394 cm⁻¹."]}, "run_times": {"this_calculation": ["Our DFT code, r²SCAN finite-difference Γ-point phonons with their ground state (14 atoms, 144 k-points, spin-polarised): 9.2 min on 16 vCPUs (Intel Xeon)."]}}